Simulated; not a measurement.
{"material": "amorphous SiO₂/largely crystalline HfO₂ with an oxide layer of 50% Lu and 50% Pa", "family": "dipole layers between amorphous silica and largely crystalline hafnia", "design": {"dopant": "Lu", "codopant": "Pa", "share": 50}, "added_cations_1e14_per_cm2": {"Lu": 3.63, "Pa": 3.63}, "method": "Learned potentials made this structure. NEP89 quenched the two films, and PET-MAD relaxed them, and then, with every mass set to 25 u, melted the middle of the stack at 5000 K, held it at 3200 K for 4.5 ps, cooled it to 1400 K in 9 ps and then to 100 K, and relaxed it. r²SCAN at 500 eV (PAW, Γ point, dipole correction) then relaxed it for up to 12 steps, towards 0.12 eV/Å. Atoms tagged 0 stayed where the potentials put them, and those tagged 2 moved as one body. The undoped stacks' and crystalline oxides' values were calculated beforehand in the DFT code, with the same PAW files. A threshold shift is the vacuum step of a blank, which is the same stack with a layer of HfO₂, less this stack's.", "check_against_measurements": "This method missed its check: for six elements, differences between mean shifts were 0.32 V off, where 0.25 was allowed and predicting no change gives 0.44. That supports a large change's direction, and not its size. The other quantities are unchecked. No measured shift was compared for Lu. No measured shift was compared for Pa.", "limits": "There is no silicon channel, gate metal or fixed charge, and the layer was put at the interface by hand. The potentials have no explicit long-range electrostatics. PET-MAD's energies favour large dipoles more than r²SCAN's do, so it probably exaggerates differences between layers. The slab's free faces can set its gap. The melt's height is fixed by an assumed volume for each oxide, which the added thickness mostly repeats.", "note": "This is one small glass. Its step scatters from glass to glass by 0.6 to 1.2 V, depending on the layer, so only the mean of many is a prediction. A state's shares are as the DFT code divides it among the atoms, and another division would give other shares.", "zero_of_the_shifts": "The blank only adds HfO₂ to HfO₂, which should shift nothing, yet its vacuum step lies 0.26 ± 0.05 V from that of the stack with no layer, for an unknown cause. So the zero of these shifts is unsure by about that much, and those from the blank were mostly more negative than the measured ones.", "threshold_shift_of_all_cells_V": {"mean": 0.011, "standard_error": 0.061, "cells": 128, "mean_from_the_stack_with_no_layer": 0.276}, "r2SCAN": {"vacuum_step_hafnia_less_silica_eV": -2.227, "slab_gap_eV": 2.901, "highest_filled_state_shares": {"O": 0.93, "Si": 0.01, "Hf": 0.02, "Pa": 0.01, "Lu": 0.04}, "lowest_empty_state_shares": {"O": 0.09, "Si": 0.0, "Hf": 0.0, "Pa": 0.9, "Lu": 0.0}, "threshold_shift_V": 0.683, "largest_force_left_eV_per_angstrom": 0.11, "dopants": {"Lu": {"effective_coordination_number": 5.67, "oxygen_bond_angstrom": 2.244, "share_of_its_oxygens_on_Si": 0.6, "share_of_its_oxygens_on_Hf": 0.3}, "Pa": {"effective_coordination_number": 5.06, "oxygen_bond_angstrom": 2.163, "share_of_its_oxygens_on_Si": 0.15, "share_of_its_oxygens_on_Hf": 0.65}}, "Si_O_Si_bridges": 42, "oxygens_on_one_Si": 13, "O_O_bonds": 0}, "structure_from_the_learned_potentials": {"cell_angstrom": [10.5, 10.5, 30.0], "elements": "O Si Si Si O O O Si O O O O O O O Si O O Si Si O O Si O O Si O O Si O Si O Si O Si O O O Si O O O O O Si Si O O O Si O O O O Si O O Si O O O O O Si O Si O Si Si Si O O O O O Hf O Hf O O Hf Hf Hf Hf Hf O O O Hf O O O O Hf O Hf O O O O O O O O O O O O O Hf O Hf Hf O Hf Hf O O O O Hf Hf O O O Hf O O Hf O Hf Hf Hf O O O Hf O O O O Hf O O O O O Pa O Lu O O O O Lu Pa O O Pa O Lu O Lu O Pa O O O", "tags": "111010100110101011000100100011101000011111101111011010101000010100111010111121111111212121222221221212221222122122211111211122211122221122122121111111111111111111111111", "positions_angstrom": [[8.083, 5.587, 17.368], [6.443, 8.541, 10.707], [1.609, 1.876, 14.196], [6.634, 8.382, 7.743], [4.816, 0.631, 16.829], [3.826, 2.789, 9.058], [5.459, 9.652, 11.35], [9.465, 2.589, 8.51], [0.504, 2.255, 8.046], [10.436, 8.192, 18.839], [9.4, 6.4, 11.156], [0.215, 10.23, 8.004], [1.878, 3.374, 13.605], [9.564, 5.928, 6.323], [5.892, 7.013, 10.613], [0.152, 10.073, 6.368], [7.632, 5.827, 13.04], [3.951, 5.459, 10.103], [8.408, 1.641, 6.074], [4.251, 2.934, 7.518], [5.741, 6.997, 7.744], [4.392, 8.746, 16.167], [5.97, 5.375, 7.665], [7.142, 5.053, 6.602], [7.722, 8.331, 11.7], [5.689, 0.572, 6.336], [8.088, 7.968, 7.199], [10.138, 7.206, 8.633], [8.246, 1.89, 11.409], [0.224, 2.177, 15.089], [5.549, 5.446, 10.367], [8.391, 1.663, 7.708], [2.972, 2.236, 10.325], [6.766, 9.087, 9.185], [2.854, 0.858, 6.381], [1.548, 0.157, 5.709], [4.211, 0.313, 5.666], [8.936, 0.82, 12.438], [0.09, 7.121, 10.236], [9.358, 7.789, 13.558], [2.293, 3.592, 10.898], [6.931, 0.733, 15.448], [1.198, 0.661, 13.25], [4.683, 4.481, 7.218], [8.859, 8.215, 15.396], [1.124, 7.121, 15.597], [5.875, 4.514, 11.636], [9.169, 2.284, 10.103], [3.076, 2.492, 6.456], [6.948, 4.334, 12.834], [0.338, 8.538, 10.961], [6.43, 4.784, 9.101], [1.374, 6.081, 10.309], [9.149, 4.119, 8.114], [2.396, 4.879, 13.911], [2.651, 0.53, 7.992], [2.961, 1.424, 15.02], [9.586, 7.378, 7.1], [9.504, 0.503, 5.675], [8.792, 3.213, 5.675], [6.974, 1.133, 5.485], [1.668, 1.222, 10.132], [6.045, 9.573, 6.83], [2.574, 5.192, 10.932], [5.433, 1.809, 7.372], [8.686, 4.574, 6.62], [2.83, 5.552, 12.5], [5.455, 0.767, 11.697], [8.525, 7.046, 12.371], [1.196, 0.878, 8.625], [4.052, 1.427, 11.191], [10.424, 8.464, 6.203], [8.515, 2.794, 20.848], [4.869, 3.201, 16.944], [1.5, 2.771, 20.83], [8.657, 7.143, 18.582], [10.209, 1.356, 22.7], [3.123, 4.131, 20.423], [3.224, 8.168, 18.85], [6.868, 0.21, 18.567], [3.455, 4.589, 17.005], [10.125, 4.322, 20.397], [10.192, 9.461, 20.41], [6.728, 9.382, 20.339], [6.709, 5.135, 24.088], [10.308, 5.663, 18.672], [4.96, 9.087, 24.453], [4.877, 2.814, 20.784], [4.96, 7.719, 22.982], [1.402, 5.338, 20.622], [3.204, 3.885, 22.503], [6.708, 6.603, 22.694], [10.212, 3.884, 22.506], [10.208, 5.134, 24.091], [3.206, 1.356, 22.697], [8.483, 1.528, 19.095], [4.956, 3.838, 24.453], [1.461, 9.084, 24.454], [6.56, 7.978, 18.731], [10.208, 6.604, 22.698], [8.323, 5.349, 20.202], [1.46, 3.837, 24.465], [1.458, 1.027, 24.515], [8.458, 1.03, 24.514], [1.441, 4.01, 16.823], [8.455, 6.282, 24.512], [6.716, 3.883, 22.505], [4.96, 1.028, 24.507], [5.181, 5.333, 20.254], [4.959, 2.469, 22.982], [6.716, 9.132, 22.499], [1.4, 1.462, 19.116], [1.458, 7.719, 22.98], [1.457, 6.28, 24.512], [8.459, 7.721, 22.98], [1.479, 6.839, 19.116], [3.144, 5.542, 18.868], [1.404, 0.636, 17.109], [1.258, 5.861, 14.55], [5.05, 0.059, 20.441], [10.208, 10.381, 24.086], [3.258, 9.466, 20.434], [1.49, 0.061, 20.632], [1.514, 8.022, 20.854], [3.21, 6.604, 22.698], [6.711, 10.384, 24.084], [10.211, 9.133, 22.498], [10.222, 2.999, 18.876], [6.77, 4.128, 20.463], [5.108, 5.954, 17.166], [1.458, 2.472, 22.989], [8.46, 2.473, 22.987], [3.208, 10.38, 24.084], [8.464, 3.838, 24.464], [8.458, 8.588, 17.085], [10.162, 0.426, 18.986], [3.207, 5.133, 24.089], [6.712, 1.355, 22.695], [1.872, 6.752, 16.989], [4.96, 6.281, 24.515], [8.462, 9.087, 24.456], [4.836, 6.864, 18.985], [3.208, 9.132, 22.497], [3.017, 2.965, 18.747], [5.553, 1.094, 13.243], [8.486, 8.035, 20.624], [3.166, 0.344, 18.827], [2.827, 9.939, 16.441], [8.618, 4.024, 15.294], [6.44, 9.425, 16.687], [7.286, 7.678, 15.21], [8.363, 0.072, 20.638], [3.585, 4.763, 15.004], [6.83, 2.887, 18.885], [10.364, 9.662, 12.699], [4.978, 1.662, 18.689], [1.576, 8.582, 15.083], [8.795, 1.964, 17.027], [9.935, 4.184, 16.792], [4.949, 8.024, 20.837], [6.761, 5.615, 15.712], [6.778, 1.387, 10.918], [5.053, 2.08, 15.001], [10.004, 7.092, 15.904], [8.74, 1.448, 14.945], [6.208, 3.971, 14.233], [9.285, 9.792, 14.943], [8.04, 3.191, 12.424]]}, "structure_after_r2SCAN": {"cell_angstrom": [10.5, 10.5, 30.0], "elements": "O Si Si Si O O O Si O O O O O O O Si O O Si Si O O Si O O Si O O Si O Si O Si O Si O O O Si O O O O O Si Si O O O Si O O O O Si O O Si O O O O O Si O Si O Si Si Si O O O O O Hf O Hf O O Hf Hf Hf Hf Hf O O O Hf O O O O Hf O Hf O O O O O O O O O O O O O Hf O Hf Hf O Hf Hf O O O O Hf Hf O O O Hf O O Hf O Hf Hf Hf O O O Hf O O O O Hf O O O O O Pa O Lu O O O O Lu Pa O O Pa O Lu O Lu O Pa O O O", "tags": "111010100110101011000100100011101000011111101111011010101000010100111010111121111111212121222221221212221222122122211111211122211122221122122121111111111111111111111111", "positions_angstrom": [[8.469, 5.932, 17.004], [6.407, 8.545, 10.68], [1.883, 2.231, 14.311], [6.634, 8.382, 7.743], [5.165, 0.818, 16.605], [3.826, 2.789, 9.058], [5.376, 9.643, 11.258], [9.465, 2.589, 8.51], [0.504, 2.255, 8.046], [10.71, 8.623, 18.57], [9.477, 6.505, 11.1], [0.215, 10.23, 8.004], [2.291, 3.66, 13.651], [9.564, 5.928, 6.323], [5.859, 7.023, 10.613], [0.152, 10.073, 6.368], [7.767, 5.936, 12.979], [3.999, 5.411, 9.963], [8.408, 1.641, 6.074], [4.251, 2.934, 7.518], [5.741, 6.997, 7.744], [4.815, 8.907, 15.909], [5.97, 5.375, 7.665], [7.142, 5.053, 6.602], [7.691, 8.389, 11.661], [5.689, 0.572, 6.336], [8.088, 7.968, 7.199], [10.138, 7.206, 8.633], [8.295, 1.87, 11.37], [0.702, 2.661, 15.393], [5.566, 5.46, 10.341], [8.391, 1.663, 7.708], [2.976, 2.266, 10.327], [6.766, 9.087, 9.185], [2.854, 0.858, 6.381], [1.548, 0.157, 5.709], [4.211, 0.313, 5.666], [9.082, 0.863, 12.37], [0.182, 7.188, 10.183], [9.518, 7.975, 13.384], [2.307, 3.638, 10.898], [7.369, 1.063, 15.131], [1.004, 1.217, 13.417], [4.683, 4.481, 7.218], [9.116, 8.475, 15.137], [1.368, 7.551, 15.192], [5.951, 4.569, 11.631], [9.202, 2.269, 10.081], [3.076, 2.492, 6.456], [7.113, 4.42, 12.74], [0.515, 8.594, 10.9], [6.43, 4.784, 9.101], [1.428, 6.11, 10.208], [9.149, 4.119, 8.114], [2.73, 5.208, 13.782], [2.651, 0.53, 7.992], [3.241, 1.571, 14.894], [9.586, 7.378, 7.1], [9.504, 0.503, 5.675], [8.792, 3.213, 5.675], [6.974, 1.133, 5.485], [1.68, 1.227, 10.142], [6.045, 9.573, 6.83], [2.632, 5.234, 10.811], [5.433, 1.809, 7.372], [8.686, 4.574, 6.62], [3.02, 5.752, 12.303], [5.454, 0.734, 11.648], [8.613, 7.196, 12.274], [1.196, 0.878, 8.625], [4.066, 1.483, 11.214], [10.424, 8.464, 6.203], [8.881, 3.288, 20.494], [5.215, 3.437, 16.65], [1.828, 3.248, 20.462], [8.993, 7.487, 18.287], [10.563, 1.859, 22.346], [3.472, 4.621, 20.068], [3.587, 8.691, 18.477], [7.231, 0.633, 18.26], [3.911, 4.928, 16.755], [10.503, 4.766, 20.013], [10.503, 9.943, 20.073], [7.1, 9.822, 19.998], [7.063, 5.638, 23.734], [10.677, 6.12, 18.34], [5.314, 9.59, 24.099], [5.236, 3.288, 20.447], [5.315, 8.222, 22.628], [1.765, 5.815, 20.273], [3.559, 4.388, 22.149], [7.063, 7.106, 22.34], [10.566, 4.388, 22.152], [10.563, 5.637, 23.737], [3.561, 1.859, 22.343], [8.817, 1.995, 18.733], [5.31, 4.341, 24.099], [1.816, 9.587, 24.1], [6.908, 8.385, 18.418], [10.562, 7.107, 22.344], [8.652, 5.819, 19.824], [1.815, 4.34, 24.111], [1.812, 1.53, 24.161], [8.813, 1.533, 24.16], [1.879, 4.715, 16.612], [8.809, 6.785, 24.158], [7.07, 4.386, 22.151], [5.314, 1.531, 24.153], [5.5, 5.789, 19.908], [5.314, 2.972, 22.628], [7.07, 9.635, 22.145], [1.744, 1.881, 18.76], [1.812, 8.222, 22.626], [1.812, 6.784, 24.158], [8.814, 8.224, 22.626], [1.804, 7.34, 18.764], [3.465, 6.056, 18.491], [1.753, 0.566, 16.925], [1.523, 6.141, 14.377], [5.42, 0.514, 20.134], [10.563, 10.884, 23.732], [3.603, 9.948, 20.102], [1.809, 0.533, 20.293], [1.907, 8.499, 20.492], [3.565, 7.108, 22.344], [7.065, 10.887, 23.73], [10.565, 9.636, 22.144], [10.586, 3.457, 18.476], [7.111, 4.588, 20.111], [5.537, 6.241, 16.948], [1.812, 2.975, 22.635], [8.815, 2.976, 22.633], [3.562, 10.883, 23.73], [8.818, 4.342, 24.11], [8.778, 8.902, 16.798], [10.493, 0.905, 18.663], [3.562, 5.636, 23.735], [7.067, 1.858, 22.341], [2.164, 7.666, 16.61], [5.315, 6.784, 24.161], [8.816, 9.59, 24.102], [5.175, 7.33, 18.649], [3.562, 9.635, 22.144], [3.406, 3.429, 18.426], [5.559, 0.914, 13.211], [8.805, 8.498, 20.342], [3.536, 0.859, 18.58], [3.21, 9.99, 16.237], [9.099, 4.246, 14.883], [6.798, 9.771, 16.345], [7.53, 7.976, 14.977], [8.711, 0.545, 20.311], [3.976, 5.325, 14.796], [7.154, 3.324, 18.569], [10.786, 9.762, 12.699], [5.35, 2.036, 18.4], [1.734, 8.895, 14.376], [9.06, 2.327, 16.701], [10.354, 4.619, 16.389], [5.272, 8.483, 20.487], [7.068, 5.891, 15.424], [6.808, 1.37, 10.935], [5.411, 2.171, 14.815], [10.295, 7.378, 15.638], [9.23, 1.73, 14.674], [6.464, 4.057, 14.171], [9.61, 10.026, 14.716], [8.15, 3.23, 12.328]]}, "run_times": ["melt and quench of 2 cells with the learned potential PET-MAD, 64 runs (168 atoms): 2,762 to 5,632 s each on 4 vCPUs (AMD EPYC, Intel Xeon).", "r²SCAN relaxation, 128 runs (168 atoms): 359 to 2,607 s each on 16 vCPUs (AMD EPYC, Intel Xeon).", "HSE06 single point, 4 runs (168 atoms): 468 to 1,078 s each on 16 vCPUs (AMD EPYC, Intel Xeon)."]}